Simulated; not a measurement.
{"formula": "Sr3AuGa3Ge2", "space_group": "P-62m", "property": "relaxed structure and formation energy", "method": {"name": "r²SCAN", "program": "dft", "known_error": "On alloys and other crystals with few anions or none in our tests, it missed measured formation enthalpies by 0.05 eV per atom and volumes by 1.5% on average. Its competing phases and elements may have used any of our builds. Put on one zero, their energies agreed within 0.13 meV per atom in nine of ten, but about one magnetic run in fifty ended in another state."}, "notes": ["A learned potential took the relaxation's first steps, and DFT finished it. No distortion of lower symmetry was looked for, except any that an order of spins or orbitals brings, so the crystal may be unstable against one.", "The values with spin–orbit coupling rest on a further run, with no atom moved. All the others leave it out.", "The hull is built from a list of measured and predicted phases of these elements, in the same method. Most of those were relaxed by a learned potential and then loosely by DFT, which in a few left the potential's cell as it was.", "In our tests the cohesive energies of 22 transition metals missed by 0.4 eV per atom on average, and a compound carries its elements' errors in proportion.", "The states at the Fermi level are averaged over about 0.1 eV.", "The formation energy is relative to fcc Sr (ferromagnetic in r²SCAN, unlike the real metal; the moments lower that metal by about 8 meV per Sr atom), fcc Au, α-Ga and diamond Ge.", "Our list of phases has no other structure of this formula, so none was compared."], "values": {"formation_energy_eV_per_atom": -0.569, "energy_above_hull_meV_per_atom": 114, "cohesive_energy_eV_per_atom": 3.36, "band_gap_eV": 0.0, "states_at_fermi_level_per_eV_per_atom": 0.21, "unenhanced_sommerfeld_coefficient_mJ_per_K2_per_mol_of_atoms": 0.5, "density_g_per_cm3": 6.39, "volume_Å3_per_atom": 23.53, "magnetic_order": "none", "formation_energy_with_spin_orbit_eV_per_atom": -0.574, "band_gap_with_spin_orbit_eV": 0.0, "states_at_fermi_level_with_spin_orbit_per_eV_per_atom": 0.21, "dimensions_of_bonding": 3, "is_polar": false, "nearest_neighbours_Å": {"Au–Ga": 2.86, "Ga–Ge": 2.87, "Sr–Au": 3.09}, "neighbours": {"Sr": "1 Au at 3.09 Å, 4 Ge at 3.16 Å, 6 Ga (2 at 3.39 and 4 at 3.52 Å) and 4 Sr at 3.80 Å", "Au": "6 Ga at 2.86 Å and 3 Sr at 3.09 Å", "Ga": "2 Au at 2.86 Å, 2 Ge at 2.87 Å, 2 Ga at 2.99 Å and 6 Sr (2 at 3.39 and 4 at 3.52 Å)", "Ge": "3 Ga at 2.87 Å and 6 Sr at 3.16 Å"}, "lowest_mixture_of_other_formulas": [{"formula": "Sr2Ga3Ge", "space_group": "Fmmm", "share_of_atoms": 0.533, "formation_energy_eV_per_atom": -0.647, "structure_is_from": "OQMD"}, {"formula": "Sr2AuGe3", "space_group": "Fmmm", "share_of_atoms": 0.267, "formation_energy_eV_per_atom": -0.722, "structure_is_from": "OQMD"}, {"formula": "SrAuGa", "space_group": "Imm2", "share_of_atoms": 0.2, "formation_energy_eV_per_atom": -0.726, "structure_is_from": "OQMD"}], "energy_above_that_mixture_meV_per_atom": 114}, "structure": {"cell": {"a": 7.328, "c": 4.553}, "sites": [["Sr", "3f", 0.4217, 0, 0], ["Au", "1a", 0, 0, 0], ["Ga", "3g", 0.7643, 0, 0.5], ["Ge", "2d", "1/3", "2/3", 0.5]], "relaxed_in": "r²SCAN", "before_relaxation": {"source": "a calculated one from the Alexandria database", "space_group": "P-62m", "cell": {"a": 7.399, "c": 4.588}, "sites": [["Sr", "3f", 0.4218, 0, 0], ["Au", "1a", 0, 0, 0], ["Ga", "3g", 0.7625, 0, 0.5], ["Ge", "2d", "1/3", "2/3", 0.5]]}}, "notes_on_the_results": {"notes": ["No moments survive from a start with parallel spins.", "Its electrons could fill whole bands, but these overlap the next by at least 1.24 eV."]}, "run_times": {"relaxation_and_ground_state": ["The learned potential PET-MAD, first guess at the structure, which DFT may not use (9 atoms): 8 s on 4 vCPUs (AMD EPYC).", "r²SCAN single point, 4 runs (9 atoms): from 9 s (200 k-points, light settings) to 21 s (539 k-points) on 4 vCPUs (AMD EPYC), summing to 60 s.", "r²SCAN relaxation (9 atoms, 200 k-points, 5 steps): 26 s on 4 vCPUs (AMD EPYC).", "r²SCAN relaxation (9 atoms, 539 k-points, 4 steps): 15 s on 16 vCPUs (AMD EPYC).", "r²SCAN single point with band energies (9 atoms, 243 k-points, bands at 116 k-points): 16 s on 16 vCPUs (AMD EPYC).", "r²SCAN single point with density of states (9 atoms, 112 k-points, 896-point k-mesh for the density of states): 19 s on 4 vCPUs (AMD EPYC).", "r²SCAN+SOC single point with density of states (9 atoms, 112 k-points, 896-point k-mesh for the density of states): 17 s on 16 vCPUs (AMD EPYC).", "Together these used 20 vCPU-minutes."]}}